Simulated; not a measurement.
{"material": "amorphous Si₅₆B₃₃Ti₁₁ oxide", "family": "silicate glasses and oxynitrides", "design": {"base": "Si", "second": "Ti", "second_percent": 11, "third": "B", "third_percent": 33, "fourth": null, "fourth_percent": 0, "nitrogen": 0}, "nominal_atomic_percent": {"B": 11.64, "O": 64.73, "Si": 19.75, "Ti": 3.88}, "method": "One cell of this glass, which learned potentials quenched from the melt and DFT then relaxed. One cell's values scatter about the glass's. Springs kept the hot anions from pairing. So fast a quench leaves more disorder than a real glass has, and the composition may really crystallise or unmix. VASP then calculated the cells in r²SCAN+rVV10 at one k-point, without spin. A cell counts as relaxed if no force is over 0.15 eV/Å. A learned potential proposes how the ions follow a strain or a field, and directions in which it slides are pinned. That can leave one cell's modulus a fifth too high. The moduli are Voigt's averages, an upper bound. Neighbours are counted within 1.32 times the cation's usual distance to its three nearest anions, and their means are over the cations. The mean bond length averages each kind of bond's median. The formation energy is from the elements' crystals and molecules, whose runs had their own cutoff and k-meshes, with no correction. The electrons' responses are plain r²SCAN's. The spectrum is of independent electrons on a finer mesh, with the empty bands raised by HSE06's shift. Tauc's line is fitted where α is 30,000 to 100,000 per cm, and no gap is given where it ends well below the cells' lowest transitions. The index is at 633 nm, from ε∞ in a finite field, with that spectrum's dispersion.", "check_against_measurements": {"summary": "Against measurements on dense films and bulk glasses of oxides and oxynitrides, this method's mean error, and its root-mean-square error in a change, were: density 1% low and 5% (45 cases); Young's modulus 18% low and 21% (29 cases); index 1% high and 3% (34 cases); dielectric constant κ 3% low and 37% (76 cases); Tauc gap 13% low and 23% (31 cases, and 1 with no value). Over amorphous materials of all sorts, they were 1% high and 2% for 50 bond lengths, and 1% high and 13% for 53 coordination numbers. No formation energy or thermal conductivity was compared.", "properties": {"density": {"bar": "met", "least_change_taken_as_resolved": "12%"}, "Young's modulus": {"bar": "missed, with an error in a change of 21% (23% among films), against a bar of 11% and 64% for predicting no change", "least_change_taken_as_resolved": "26%"}, "refractive index": {"bar": "missed, with an error in a change of 4.1% among films, against a bar of 3.5% and 19% for predicting no change", "least_change_taken_as_resolved": "7%"}, "dielectric constant κ": {"bar": "missed, with an error in a change of 37% (45% among films), against a bar of 15% and 90% for predicting no change", "least_change_taken_as_resolved": "57%"}, "Tauc gap": {"bar": "missed, with an error in a change of 23%, against a bar of 9% and 39% for predicting no change", "least_change_taken_as_resolved": "26%"}, "mean bond length": {"bar": "missed, with an error in a change of 2.7% among films, against a bar of 2% and 22% for predicting no change", "least_change_taken_as_resolved": "4%"}, "mean coordination number": {"bar": "missed, with an error in a change of 13% (15% among films), against a bar of 10% and 69% for predicting no change", "least_change_taken_as_resolved": "17%"}}}, "atoms_in_the_cell": {"B": 12, "O": 66, "Si": 20, "Ti": 4}, "density_g_per_cm3": 2.234, "youngs_modulus_gpa": 47.273, "mean_coordination": 3.667, "mean_bond_length_angstrom": 1.573, "formation_energy_ev_per_atom": -2.881, "static_dielectric_constant": 4.117, "refractive_index": 1.534, "tauc_gap_ev": 5.833, "bulk_modulus_gpa": 29.97, "shear_modulus_gpa": 19.106, "electronic_dielectric_constant": 2.316, "hse06_gap_between_levels_at_gamma_ev": 5.794, "failures": [], "structure_from_the_learned_potential": {"cubic_cell_side_angstrom": 11.269, "positions_angstrom": {"B": [[0.084, 7.096, 1.404], [7.447, 6.87, 4.336], [6.344, 0.861, 5.156], [2.988, 3.986, 10.919], [5.66, 3.488, 6.631], [0.356, 1.188, 10.099], [6.032, 9.788, 8.15], [3.333, 4.292, 7.204], [10.365, 3.737, 7.28], [7.49, 1.743, 3.226], [0.535, 8.363, 6.289], [8.49, 11.195, 5.255]], "O": [[10.513, 5.153, 3.614], [0.752, 0.931, 6.585], [6.412, 4.456, 0.72], [4.098, 7.25, 5.863], [10.914, 7.572, 5.609], [0.178, 3.83, 8.122], [2.437, 9.263, 10.608], [0.352, 7.567, 2.664], [9.787, 0.314, 5.304], [3.486, 4.793, 0.638], [10.328, 6.472, 9.558], [9.312, 9.741, 2.363], [0.499, 11.14, 10.436], [2.792, 3.227, 7.842], [8.241, 2.48, 0.382], [1.937, 1.834, 2.173], [8.976, 0.043, 0.297], [3.928, 0.097, 10.589], [1.893, 6.191, 4.745], [7.605, 3.099, 3.244], [8.925, 4.797, 1.449], [5.912, 1.713, 10.397], [5.255, 4.383, 3.27], [4.445, 1.48, 1.457], [1.93, 4.33, 10.109], [1.337, 1.816, 9.414], [3.528, 0.494, 3.766], [2.639, 5.464, 7.178], [6.923, 7.744, 0.065], [11.098, 7.977, 0.411], [10.213, 2.782, 6.321], [2.799, 10.643, 5.964], [4.776, 9.163, 0.617], [6.042, 2.821, 7.745], [8.288, 4.5, 10.142], [11.003, 3.194, 1.916], [8.048, 10.057, 4.619], [8.293, 1.228, 9.233], [8.427, 7.585, 3.68], [4.525, 4.237, 6.552], [6.462, 3.457, 5.531], [10.504, 1.889, 10.428], [1.716, 7.858, 6.771], [6.389, 1.164, 3.824], [9.361, 4.659, 7.402], [5.836, 11.132, 8.131], [3.578, 2.783, 10.64], [10.932, 0.549, 2.045], [4.773, 9.529, 4.699], [0.038, 5.74, 1.18], [0.242, 8.797, 9.266], [1.941, 10.543, 8.338], [7.455, 5.524, 4.219], [2.817, 10.659, 1.555], [5.666, 8.965, 7.127], [6.617, 9.298, 9.278], [8.456, 0.954, 2.715], [7.634, 6.893, 8.852], [0.322, 9.696, 6.389], [7.523, 0.705, 5.865], [5.293, 6.901, 1.881], [6.524, 7.552, 5.069], [6.755, 9.101, 2.386], [5.142, 0.646, 5.743], [0.245, 1.952, 4.207], [9.045, 8.681, 10.148]], "Si": [[1.462, 10.77, 6.828], [4.051, 10.949, 5.032], [7.952, 4.062, 0.392], [4.481, 1.537, 11.093], [10.419, 4.688, 2.052], [5.269, 8.337, 5.694], [2.622, 6.684, 6.119], [10.864, 1.495, 5.609], [3.517, 10.073, 0.218], [1.521, 3.327, 8.867], [10.492, 7.958, 10.183], [9.434, 11.263, 1.843], [6.643, 4.139, 4.079], [0.38, 1.887, 2.602], [8.126, 9.138, 3.278], [7.539, 8.146, 9.893], [8.976, 1.405, 10.689], [3.183, 0.806, 2.252], [1.298, 9.941, 9.676], [5.942, 8.253, 1.255]], "Ti": [[0.204, 6.586, 4.178], [5.011, 5.128, 1.622], [8.91, 5.596, 8.893], [6.552, 1.392, 8.738]]}}, "structure_relaxed_by_dft": {"cubic_cell_side_angstrom": 11.296, "positions_angstrom": {"B": [[0.084, 7.11, 1.409], [7.452, 6.885, 4.347], [6.359, 0.865, 5.163], [3.0, 3.996, 10.957], [5.678, 3.475, 6.64], [0.35, 1.188, 10.135], [6.054, 9.812, 8.164], [3.341, 4.291, 7.215], [10.388, 3.741, 7.305], [7.504, 1.744, 3.22], [0.539, 8.386, 6.297], [8.514, 11.215, 5.261]], "O": [[10.538, 5.171, 3.625], [0.755, 0.937, 6.594], [6.438, 4.47, 0.718], [4.093, 7.29, 5.878], [10.944, 7.604, 5.602], [0.175, 3.829, 8.151], [2.446, 9.297, 10.636], [0.366, 7.588, 2.668], [9.81, 0.314, 5.32], [3.504, 4.79, 0.661], [10.355, 6.494, 9.583], [9.332, 9.763, 2.367], [0.502, 11.164, 10.473], [2.788, 3.24, 7.874], [8.256, 2.485, 0.383], [1.928, 1.817, 2.187], [8.98, 0.04, 0.298], [3.932, 0.107, 10.625], [1.89, 6.217, 4.752], [7.618, 3.105, 3.239], [8.948, 4.803, 1.463], [5.927, 1.712, 10.43], [5.277, 4.395, 3.258], [4.445, 1.491, 1.466], [1.933, 4.333, 10.149], [1.332, 1.828, 9.461], [3.535, 0.5, 3.781], [2.653, 5.471, 7.174], [6.952, 7.783, 0.059], [11.111, 7.99, 0.413], [10.232, 2.775, 6.354], [2.81, 10.674, 5.983], [4.798, 9.195, 0.611], [6.083, 2.826, 7.759], [8.337, 4.518, 10.176], [11.03, 3.203, 1.923], [8.079, 10.072, 4.624], [8.3, 1.227, 9.257], [8.434, 7.601, 3.685], [4.534, 4.214, 6.565], [6.471, 3.442, 5.526], [10.514, 1.881, 10.458], [1.71, 7.868, 6.796], [6.408, 1.165, 3.83], [9.395, 4.68, 7.413], [5.84, 11.16, 8.162], [3.597, 2.795, 10.666], [10.943, 0.555, 2.047], [4.788, 9.565, 4.716], [0.033, 5.75, 1.187], [0.249, 8.824, 9.292], [1.934, 10.582, 8.362], [7.458, 5.534, 4.243], [2.839, 10.68, 1.568], [5.691, 8.991, 7.137], [6.658, 9.324, 9.283], [8.472, 0.953, 2.715], [7.672, 6.911, 8.881], [0.337, 9.724, 6.404], [7.538, 0.692, 5.867], [5.326, 6.92, 1.872], [6.526, 7.573, 5.075], [6.774, 9.13, 2.383], [5.153, 0.659, 5.756], [0.225, 1.963, 4.216], [9.078, 8.714, 10.169]], "Si": [[1.471, 10.807, 6.846], [4.062, 10.985, 5.051], [7.983, 4.073, 0.394], [4.49, 1.548, 11.126], [10.446, 4.697, 2.064], [5.279, 8.365, 5.707], [2.623, 6.702, 6.13], [10.883, 1.497, 5.624], [3.531, 10.101, 0.222], [1.519, 3.334, 8.902], [10.522, 7.983, 10.205], [9.447, 11.287, 1.844], [6.662, 4.143, 4.083], [0.369, 1.889, 2.611], [8.144, 9.158, 3.28], [7.574, 8.172, 9.912], [8.985, 1.405, 10.717], [3.19, 0.807, 2.265], [1.303, 9.971, 9.704], [5.965, 8.281, 1.248]], "Ti": [[0.203, 6.61, 4.178], [5.037, 5.142, 1.616], [8.945, 5.612, 8.912], [6.558, 1.394, 8.765]]}}, "run_times": ["melt and quench on the learned potential PET-MAD-S 1.6 (with VASP's single points, to correct its pressure), 5 runs (102 atoms): 6,243 to 7,185 s each on 4 vCPUs (AMD EPYC).", "r²SCAN+rVV10 relaxation in VASP, 6 runs (102 atoms): 356 to 779 s each on 16 vCPUs (AMD EPYC, Intel Xeon).", "r²SCAN response to a field in VASP, 4 runs (102 atoms): 955 to 2,642 s each on 16 vCPUs (AMD EPYC, Intel Xeon).", "r²SCAN+rVV10 force constants in VASP, 4 runs (102 atoms): 492 to 704 s each on 16 vCPUs (AMD EPYC, Intel Xeon).", "r²SCAN+rVV10 elastic constants in VASP, 6 runs (102 atoms): 813 to 2,664 s each on 16 vCPUs (AMD EPYC, Intel Xeon).", "HSE06 levels in VASP, 4 runs (102 atoms): 145 to 294 s each on 16 vCPUs (AMD EPYC, Intel Xeon).", "r²SCAN optical spectrum in VASP, 4 runs (102 atoms): 525 to 1,085 s each on 16 vCPUs (AMD EPYC).", "r²SCAN response to a field in VASP (again, by damped steps, as the Born charges had missed their sum rule), 3 runs (102 atoms): 1,879 to 2,335 s each on 16 vCPUs (AMD EPYC).", "melt and quench on the learned potential PET-MAD-S 1.6 (102 atoms): 7,324 s on 4 vCPUs (AMD EPYC)."]}